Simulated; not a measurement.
{"formula": "Ba2GeS4", "space_group": "Pnma", "property": "point defect", "of": {"defect": "interstitial Ba"}, "method": {"name": "r²SCAN+rVV10 supercell at one k-point, searched from several starting structures in PBEsol, corrected for its size, and set against HSE06's band edges", "program": "VASP 6.6.1, with our DFT code for the band edges and the permittivity, and pydefect 0.10.1 for the correction"}, "notes": ["Charges from +2 to 0 were calculated, in a supercell of 56 atoms whose images lie 11.3 Å apart. There, at one mean-value k-point, away from Γ, VASP relaxed six defect structures with PBEsol, and then, with r²SCAN+rVV10, the best at each charge that the defect held. A relaxation stops, often at its first step in the second functional, once it is predicted to gain under 4 meV more in the first or 8 meV in the second, and that gain is counted. One that runs out of steps may have up to 50 meV left. The size correction (after Kumagai and Oba) uses a static permittivity of 13 to 21 by axis.", "Only its likeliest places were calculated, so a lower one may have been missed. Only the nearest neighbours are listed, so longer bonds may be left out.", "The remaining notes are on the crystal's structure and ground state.", "A real form can lie above another if it is made at high pressure or temperature. DFT can also misrank two forms, as r²SCAN puts rutile above anatase, and hcp Co above bcc.", "The gap in r²SCAN+rVV10 is typically 20 to 30% too narrow, by our tests."], "caution": "Some of these results are doubtful; see the notes after them.", "structure": {"cell": {"a": 8.963, "b": 6.831, "c": 12.279}, "sites": [["Ba", "4c", 0.0186, 0.25, 0.1704], ["Ba", "4c", 0.3738, 0.25, 0.9179], ["Ge", "4c", 0.2725, 0.25, 0.5754], ["S", "4c", 0.0161, 0.25, 0.9048], ["S", "4c", 0.1877, 0.25, 0.4062], ["S", "8d", 0.1743, 0.5131, 0.6471]], "relaxed_in": "r²SCAN+rVV10", "starting_structure": "a measured one from the Crystallography Open Database"}, "values": {"stable_charges": null, "transition_levels": null, "formation_energy_with_fermi_level_at_valence_band_top_eV": null, "formation_energy_with_fermi_level_in_mid_gap_eV": null}, "ground_state": {"method": "r²SCAN+rVV10", "program": "our DFT code", "energy_above_hull_meV_per_atom": 15, "magnetic_order": "none"}, "notes_on_the_results": {"notes": ["The perfect crystal gains by a distortion that a defect or a carrier set off in another calculation, so it is probably unstable at 0 K, and these numbers are for the undistorted form.", "The band edges are HSE06's, by our DFT code, 3.4 eV apart. Aligned by the mean electrostatic potential, HSE06's valence-band top lies 0.38 eV below r²SCAN+rVV10's, and its conduction-band bottom 0.23 eV above r²SCAN+rVV10's, whose gap is 2.76 eV with the supercell's settings. Unless it is said below, a deep level stays put while those edges move, so its depth changes by that edge's shift.", "The defect's levels aren't settled, since at a charge of 0 the whole cell rearranged. Started from the same rearrangement, the perfect supercell gains nothing that matters in PBEsol, so the rearrangement is the defect's own, and reaches too far for this cell.", "The study goes on without counting those runs of the defect, so none of the numbers below is settled. That leaves no calculated state at a charge of 0, though one there may be stable. It may lie far lower, so any formation energy below may be far too high, and any charge beyond those that were calculated is a guess. As the Fermi level rises through the gap, the defect's charge goes from +2 to +1, then 0. (+2/+1) lies 2.54 eV above the valence-band top and 0.83 eV below the conduction-band bottom. (+1/0) isn't settled: at a charge of 0, a state that holds its electron may be missing. It isn't known whether the defect can turn negative.", "At a charge of +2, it has 8 S at 3.00 to 3.45 Å, 1 Ge at 3.04 Å and 1 Ba at 3.07 Å, and one Ba atom has moved 1.5 Å away from it. At a charge of +1, with one unpaired electron and 72% of the atoms' spin on one Ge and three S, it has 1 Ge at 2.88 Å, 8 S at 3.02 to 3.48 Å and 2 Ba at 3.11 to 3.98 Å, and one Ba atom has moved 1.5 Å away from it.", "Formation energy, not settled: 3.94 eV with the Fermi level in mid-gap (0.58 eV at the valence-band top and 6.45 eV or less at the conduction-band bottom), under the conditions of growth that favour the defect most, with a chemical potential, counted from the element at 0 K, of −4.12 eV for Ba, in equilibrium with elemental Ge and solid Ba₃GeS₅ from the Materials Project. Under the conditions that favour it least, it costs 1.19 eV more.", "At a charge of +1 the defect can capture a hole from the valence-band top, which frees 2.54 eV. Its luminescence isn't settled, since its levels aren't, so these numbers are only for information. The atoms then move, by 3.7 amu^½ Å in mass-weighted distance, and give 0.81 eV to phonons, so the emission peaks at 1.73 eV. Of that relaxation, 0.16 eV is the correction for the cell's size, mostly for the ions' polarisation beyond it. The motion and its forces are only those within the cell. By the forces that set off that motion, the phonons' mean energy is 33 meV, and so the Huang–Rhys factor is 24. That makes the band 0.39 eV wide at half its height in the cold, and 0.51 eV at 300 K. The two states' parabolas cross 0.93 eV up, which is the classical barrier to capture without light. Any error in HSE06's gap passes into these energies.", "At a charge of +2 and 0 at least one starting structure didn't settle, or rearranged the whole cell, and is left out.", "These further numbers aren't settled. A state at a charge of 0 isn't counted, since the whole cell rearranged. If it is counted, then by r²SCAN+rVV10's own states, at +2, +1 and 0, the metastable (+1/0) lies 1.63 eV below the conduction-band bottom, and (+2/0) lies 1.23 eV below the conduction-band bottom.", "The remaining notes are on the crystal's structure and ground state.", "The crystal lies 15 meV per atom above another structure of this formula, one built by analogy with a form of Sr₂GeS₄, in space group P2_1/m."], "on_the_method": {"known_error": "This sort of defect wasn't checked systematically, but donors' levels deeper than 0.1 eV were 0.4 eV from measured ones on average, and anion vacancies' 0.6 eV; formation energies were 0.5 eV off for Schottky and Frenkel pairs, nearly all in halides, and a like calculation of neutral oxygen vacancies was 0.8 eV off."}}, "run_times": {"this_property": ["Our DFT code, r²SCAN single point (28 atoms, 18 k-points): 24 s on 4 vCPUs (AMD EPYC).", "Our DFT code, r²SCAN single point (28 atoms, 48 k-points): 8 s on 16 vCPUs (AMD EPYC).", "Our DFT code, r²SCAN single point with band energies, 2 runs (28 atoms, 18 k-points): 13 s (bands at 19 k-points) and 22 s (bands at 44 k-points) on 16 vCPUs (AMD EPYC).", "Our DFT code, HSE06 single point with band energies (28 atoms, 18 k-points, bands at 1 k-point): 3.6 min on 32 vCPUs (AMD EPYC).", "Our DFT code, r²SCAN single point with band energies (28 atoms, 32 k-points, bands at 4 k-points): 14 s on 16 vCPUs (AMD EPYC).", "Our DFT code, r²SCAN DFPT Γ-point phonons, permittivity and Born charges with their ground state (28 atoms, 24 k-points, further k-points of its own for the field's response): 3.8 min on 16 vCPUs (AMD EPYC).", "pydefect, finite-size charge corrections, 8 runs: 2 to 3 s each on 4 vCPUs (AMD EPYC), summing to 18 s.", "Its runs, timed or not, include those on the perfect crystal, and any on an element, but not those behind its hull of competing phases."]}}